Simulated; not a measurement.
{"formula": "Sr2PtRuO6", "space_group": "C2/m", "property": "relaxed structure and formation energy", "method": {"name": "r²SCAN", "program": "dft", "known_error": "On oxides and halides in our tests, it missed measured formation enthalpies by 0.07 eV per atom and volumes by 1% on average. Its competing phases and elements may have used any of our builds. Put on one zero, their energies agreed within 0.13 meV per atom in nine of ten, but about one magnetic run in fifty ended in another state."}, "notes": ["A learned potential took the relaxation's first steps, and DFT finished it. No distortion of lower symmetry was looked for, except any that an order of spins or orbitals brings, so the crystal may be unstable against one.", "The values with spin–orbit coupling rest on a further run, with no atom moved and the spins started along c. All the others leave it out.", "The hull is built from a list of measured and predicted phases of these elements, in the same method. Most of those were relaxed by a learned potential and then loosely by DFT, which in a few left the potential's cell as it was.", "In our tests the cohesive energies of 22 transition metals missed by 0.4 eV per atom on average, and a compound carries its elements' errors in proportion.", "A label such as O1 counts that element's sites, in the structure's order.", "The formation energy is relative to fcc Sr (ferromagnetic in r²SCAN, unlike the real metal; the moments lower that metal by about 8 meV per Sr atom), fcc Pt, hcp Ru and O₂ molecules.", "Our list of phases has no other structure of this formula, so none was compared.", "Without a U, r²SCAN can turn an insulating oxide or halide with moments into a metal.", "The magnetic orders were compared without spin–orbit coupling, which is strong on Ru, and can change which is lowest.", "r²SCAN can give a metal moments that are too large, or that the real one lacks, and can choose the wrong order."], "caution": "Some of these results are doubtful; see the notes after them.", "values": {"formation_energy_eV_per_atom": -1.863, "energy_above_hull_meV_per_atom": 57, "cohesive_energy_eV_per_atom": 5.12, "band_gap_eV": 0.0, "states_at_fermi_level_per_eV_per_atom": null, "unenhanced_sommerfeld_coefficient_mJ_per_K2_per_mol_of_atoms": null, "density_g_per_cm3": 6.96, "volume_Å3_per_atom": 13.54, "magnetic_order": "ferrimagnetic", "kind_of_order_is_decided_in_this_method": false, "net_moment_μB_per_formula_unit": 2.0, "formation_energy_with_spin_orbit_eV_per_atom": -1.866, "band_gap_with_spin_orbit_eV": 0.0, "states_at_fermi_level_with_spin_orbit_per_eV_per_atom": null, "dimensions_of_bonding": 3, "is_polar": false, "nearest_neighbours_Å": {"Ru–O": 1.91, "Pt–O": 1.95, "Sr–O": 2.45}, "neighbours": {"Sr": "8 O at 2.45 to 2.87 Å [2 more O at 3.50 Å]", "Pt": "4 O at 1.95 Å [PtO₄ square, angles 86 to 94°]", "Ru": "6 O (2 at 1.91 and 4 at 1.98 Å) [RuO₆ octahedron, angles 84 to 96°]", "O1": "1 Ru at 1.91 Å and 4 Sr (1 at 2.45, 2 at 2.78 and 1 at 2.87 Å)", "O2": "1 Pt at 1.95 Å, 1 Ru at 1.98 Å (Pt–O–Ru 137°) and 2 Sr at 2.55 and 2.58 Å"}, "shortest_distances_of_other_pairs_Å": {"Sr–Pt": 3.24, "Sr–Ru": 3.39, "Sr–Sr": 3.52, "Pt–Ru": 3.65}, "lowest_mixture_of_other_formulas": [{"formula": "Sr5Ru4O15", "space_group": "P-3c1", "share_of_atoms": 0.4, "formation_energy_eV_per_atom": -2.084, "structure_is_by_analogy": true}, {"formula": "SrPt2O4", "space_group": "P-1", "share_of_atoms": 0.35, "formation_energy_eV_per_atom": -1.447, "structure_is_by_analogy": true}, {"formula": "Sr4Ru2O9", "space_group": "P321", "share_of_atoms": 0.25, "formation_energy_eV_per_atom": -2.319, "structure_is_from": "the Materials Project"}], "energy_above_that_mixture_meV_per_atom": 57}, "structure": {"cell": {"a": 10.792, "b": 5.365, "c": 4.941, "beta": 108.81}, "sites": [["Sr", "4i", 0.2308, 0, 0.7129], ["Pt", "2a", 0, 0, 0], ["Ru", "2d", 0, 0.5, 0.5], ["O", "4i", 0.3267, 0, 0.2339], ["O", "8j", 0.0708, 0.2475, 0.2984]], "relaxed_in": "r²SCAN", "before_relaxation": {"source": "a calculated one from the Alexandria database", "space_group": "C2/m", "cell": {"a": 10.909, "b": 5.434, "c": 5, "beta": 108.86}, "sites": [["Sr", "4i", 0.2315, 0, 0.714], ["Pt", "2a", 0, 0, 0], ["Ru", "2d", 0, 0.5, 0.5], ["O", "4i", 0.3272, 0, 0.2308], ["O", "8j", 0.0719, 0.2466, 0.302]]}}, "notes_on_the_results": {"notes": ["Through its 8 O, Sr shares faces with 2 Sr and 1 Ru, edges with 2 Sr, 1 Pt and 2 Ru, and corners with 4 Sr, 2 Pt and 1 Ru. Through its 4 O, Pt shares edges with 2 Sr, and corners with 4 Sr and 4 Ru. Through its 6 O, Ru shares faces with 2 Sr, edges with 4 Sr, and corners with 2 Sr and 4 Pt.", "The magnetic order is undecided, since the lowest states are too close to rank with confidence.", "It has no gap, as the valence and conduction bands overlap, by at least 0.15 eV.", "With spin–orbit coupling it has no gap, as the valence and conduction bands, of both spins together, overlap by at least 0.02 eV. Without it there is none, as they overlap by at least 0.15 eV. The two overlaps come from different k-points, so a change in them needn't all be the coupling's.", "No value is given for the states at the Fermi level or the Sommerfeld coefficient, since the states vary too steeply with energy there for an average to describe them."]}, "run_times": {"relaxation_and_ground_state": ["The learned potential PET-MAD, first guess at the structure, which DFT may not use (10 atoms): 13 s on 4 vCPUs (AMD EPYC).", "r²SCAN single point, 6 runs (10 atoms): from 11 s (192 k-points, light settings) to 18 s (216 k-points, spin-polarised, light settings) on 4 vCPUs (AMD EPYC), summing to 94 s.", "r²SCAN single point, 13 runs (spin-polarised): from 7 s (10 atoms, 224 k-points, light settings) to 22 s (20 atoms, 126 k-points, light settings) on 16 vCPUs (AMD EPYC), summing to 3.2 min.", "r²SCAN relaxation, 4 runs (spin-polarised): from 20 s (10 atoms, 288 k-points, 6 steps) to 1.9 min (20 atoms, 336 k-points, 2 steps) on 16 vCPUs (AMD EPYC), summing to 3.3 min.", "r²SCAN single point with band energies, 3 runs (10 atoms, 672 k-points, spin-polarised): from 17 s (bands at 7 k-points) to 34 s (bands at 418 k-points) on 16 vCPUs (AMD EPYC), summing to 70 s.", "r²SCAN single point with density of states (10 atoms, 147 k-points, 1,176-point k-mesh for the density of states, spin-polarised): 17 s on 16 vCPUs (AMD EPYC).", "r²SCAN+SOC single point with density of states (10 atoms, 147 k-points, 1,176-point k-mesh for the density of states): 1.7 min on 16 vCPUs (AMD EPYC).", "r²SCAN+SOC single point with band energies (10 atoms, 147 k-points, bands at 17 k-points): 46 s on 16 vCPUs (AMD EPYC).", "Together these used 2.9 vCPU-hours."]}}